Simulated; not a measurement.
{"material": "amorphous SiO₂/largely crystalline HfO₂ with an oxide layer of 50% V and 50% Y", "family": "dipole layers between amorphous silica and largely crystalline hafnia", "design": {"dopant": "V", "codopant": "Y", "share": 50}, "added_cations_1e14_per_cm2": {"V": 3.63, "Y": 3.63}, "method": "Learned potentials made this structure. NEP89 quenched the two films, and PET-MAD relaxed them, and then, with every mass set to 25 u, melted the middle of the stack at 5000 K, held it at 3200 K for 4.5 ps, cooled it to 1400 K in 9 ps and then to 100 K, and relaxed it. r²SCAN at 500 eV (PAW, Γ point, dipole correction) then relaxed it for up to 12 steps, towards 0.12 eV/Å. Atoms tagged 0 stayed where the potentials put them, and those tagged 2 moved as one body. The undoped stacks' and crystalline oxides' values were calculated beforehand in the DFT code, with the same PAW files. A threshold shift is the vacuum step of a blank, which is the same stack with a layer of HfO₂, less this stack's.", "check_against_measurements": "This method missed its check: for six elements, differences between mean shifts were 0.32 V off, where 0.25 was allowed and predicting no change gives 0.44. That supports a large change's direction, and not its size. The other quantities are unchecked. No measured shift was compared for V. Measured with Y alone, in other stacks: −0.14 V for 0.1 nm of its oxide, and −0.22 V for 0.7 nm (Zheng et al., IEEE Transactions on Electron Devices, 2022).", "limits": "There is no silicon channel, gate metal or fixed charge, and the layer was put at the interface by hand. The potentials have no explicit long-range electrostatics. PET-MAD's energies favour large dipoles more than r²SCAN's do, so it probably exaggerates differences between layers. The slab's free faces can set its gap. The melt's height is fixed by an assumed volume for each oxide, which the added thickness mostly repeats.", "note": "This is one small glass. Its step scatters from glass to glass by 0.6 to 1.2 V, depending on the layer, so only the mean of many is a prediction. A state's shares are as the DFT code divides it among the atoms, and another division would give other shares.", "zero_of_the_shifts": "The blank only adds HfO₂ to HfO₂, which should shift nothing, yet its vacuum step lies 0.26 ± 0.05 V from that of the stack with no layer, for an unknown cause. So the zero of these shifts is unsure by about that much, and those from the blank were mostly more negative than the measured ones. This layer's mean shift is negative from the blank and positive from the stack with no layer, so the calculation doesn't show which way it moves a threshold.", "threshold_shift_of_all_cells_V": {"mean": -0.261, "standard_error": 0.068, "cells": 127, "mean_from_the_stack_with_no_layer": 0.007}, "r2SCAN": {"vacuum_step_hafnia_less_silica_eV": -1.503, "slab_gap_eV": 2.169, "highest_filled_state_shares": {"O": 0.96, "Si": 0.0, "Hf": 0.04, "Y": 0.0, "V": 0.0}, "lowest_empty_state_shares": {"O": 0.23, "Si": 0.0, "Hf": 0.03, "Y": 0.0, "V": 0.74}, "threshold_shift_V": -0.105, "largest_force_left_eV_per_angstrom": 0.08, "dopants": {"V": {"effective_coordination_number": 3.87, "oxygen_bond_angstrom": 1.753, "share_of_its_oxygens_on_Si": 0.0, "share_of_its_oxygens_on_Hf": 0.82}, "Y": {"effective_coordination_number": 4.94, "oxygen_bond_angstrom": 2.251, "share_of_its_oxygens_on_Si": 0.5, "share_of_its_oxygens_on_Hf": 0.41}}, "Si_O_Si_bridges": 44, "oxygens_on_one_Si": 8, "O_O_bonds": 0}, "structure_from_the_learned_potentials": {"cell_angstrom": [10.5, 10.5, 30.0], "elements": "O O O Si O Si O Si O O O Si Si O Si O Si O O Si O O O Si Si O O O Si Si O Si O Si O Si O Si O Si O O Si O Si O O O O Si O O O O O O O O O O Si O Si O Si O O O O O Si O Hf Hf O Hf O O O O O O Hf O Hf Hf O Hf O Hf O O O O O Hf Hf Hf O O Hf O Hf O O O O Hf Hf O O O Hf O O O Hf O O Hf O O O Hf O O O O O O Hf O Hf O O O Hf O O Hf O O Hf O O O Y O V Y Y O O O Y O O V O O O O O V O O O V", "tags": "111010011010001111101001000000111001010101100100101101010011110010001110222112122122121111221112111212121121212122121122212221212111212212121221111111111111111111111111", "positions_angstrom": [[2.479, 6.068, 10.172], [3.693, 2.002, 14.991], [4.663, 0.493, 10.098], [3.048, 6.274, 8.685], [5.541, 5.903, 10.152], [3.704, 4.766, 6.22], [3.866, 1.414, 7.73], [3.063, 1.779, 13.557], [8.879, 9.532, 14.655], [5.513, 8.206, 5.605], [6.462, 4.754, 12.247], [8.765, 9.824, 6.538], [5.03, 0.634, 8.547], [2.208, 0.648, 5.781], [1.524, 9.514, 13.775], [6.036, 10.099, 12.073], [5.639, 7.243, 9.227], [8.078, 8.495, 12.265], [8.484, 1.605, 10.052], [8.962, 6.721, 6.729], [3.89, 5.202, 12.213], [8.94, 5.704, 8.009], [10.147, 10.12, 5.693], [2.469, 4.427, 11.943], [7.987, 1.631, 8.524], [7.657, 6.452, 5.758], [0.04, 3.918, 9.166], [5.44, 9.821, 7.655], [5.764, 9.775, 6.048], [8.961, 4.293, 8.805], [1.983, 0.521, 13.449], [6.533, 8.585, 11.722], [1.427, 1.459, 9.191], [3.611, 1.467, 6.13], [2.461, 5.691, 5.617], [5.352, 5.799, 11.767], [8.666, 0.412, 7.727], [9.602, 0.987, 11.014], [1.766, 6.825, 7.864], [1.172, 10.311, 9.348], [6.324, 6.992, 7.802], [7.994, 4.282, 10.13], [5.37, 0.992, 11.49], [6.371, 1.542, 8.597], [6.106, 6.777, 6.197], [10.233, 10.278, 10.15], [8.414, 3.063, 7.875], [5.112, 5.533, 5.794], [2.538, 8.237, 13.52], [1.471, 6.856, 6.255], [6.432, 8.371, 10.097], [2.039, 9.3, 10.245], [4.819, 0.511, 5.453], [1.164, 5.315, 12.354], [8.879, 8.308, 7.134], [6.357, 2.284, 11.356], [3.632, 4.993, 7.84], [3.628, 3.132, 5.807], [1.266, 9.252, 15.337], [0.177, 2.214, 11.288], [9.096, 9.482, 13.098], [5.624, 7.337, 12.33], [1.202, 9.896, 6.2], [1.726, 8.403, 5.72], [7.364, 3.599, 11.522], [1.096, 9.805, 7.804], [4.09, 7.516, 8.883], [7.354, 10.024, 5.721], [6.142, 7.609, 17.059], [2.318, 3.534, 10.575], [1.003, 2.824, 9.968], [10.402, 6.494, 5.987], [4.089, 9.37, 24.113], [9.346, 9.365, 24.125], [5.236, 0.617, 24.547], [7.867, 7.489, 18.263], [3.566, 6.485, 19.14], [0.31, 2.365, 22.728], [0.658, 9.514, 18.817], [5.561, 5.869, 22.728], [5.232, 4.12, 24.542], [4.343, 9.406, 16.374], [4.085, 5.867, 24.112], [8.092, 2.366, 22.542], [4.677, 9.554, 20.688], [1.427, 0.617, 23.01], [3.654, 3.982, 20.215], [10.244, 5.66, 16.871], [5.983, 0.621, 21.008], [1.899, 4.043, 18.997], [0.312, 9.367, 22.73], [8.087, 5.869, 22.541], [2.854, 0.797, 17.751], [0.862, 3.923, 20.813], [5.836, 4.38, 16.988], [1.422, 7.616, 23.006], [4.634, 5.898, 17.338], [7.816, 1.066, 18.355], [5.494, 9.511, 18.885], [2.796, 0.622, 24.486], [10.194, 2.235, 20.566], [10.489, 7.612, 24.54], [1.822, 7.658, 19.115], [5.231, 7.618, 24.543], [8.64, 8.012, 19.979], [0.332, 3.657, 17.413], [8.05, 0.618, 24.503], [4.832, 5.77, 20.617], [4.086, 2.367, 24.115], [5.357, 7.672, 21.038], [2.835, 5.864, 22.523], [0.857, 0.513, 20.993], [1.423, 4.115, 23.008], [2.84, 9.378, 22.525], [7.936, 2.846, 17.055], [5.567, 9.37, 22.733], [7.17, 4.125, 18.644], [6.193, 4.134, 20.871], [2.792, 4.118, 24.481], [9.344, 2.363, 24.125], [0.307, 5.864, 22.725], [8.529, 5.495, 18.041], [8.046, 7.618, 24.498], [6.677, 4.118, 23.024], [10.489, 4.114, 24.542], [9.547, 7.547, 17.075], [2.839, 2.365, 22.524], [3.518, 0.976, 20.239], [2.793, 7.619, 24.475], [5.94, 2.351, 18.879], [9.969, 9.33, 20.616], [9.496, 4.438, 15.438], [9.341, 5.863, 24.124], [3.32, 4.224, 17.522], [8.046, 4.116, 24.498], [8.096, 9.375, 22.542], [4.947, 2.402, 20.632], [10.493, 0.614, 24.545], [0.948, 7.781, 20.891], [6.681, 0.618, 23.027], [6.217, 0.679, 16.897], [5.566, 2.368, 22.734], [6.676, 7.618, 23.025], [6.118, 5.93, 19.035], [2.984, 9.225, 19.633], [8.93, 0.478, 20.041], [4.633, 2.406, 16.807], [9.019, 0.455, 12.403], [5.722, 9.463, 17.172], [1.728, 7.555, 11.475], [10.354, 3.69, 13.468], [0.993, 5.824, 18.529], [1.197, 2.05, 19.137], [10.244, 2.048, 15.043], [9.918, 9.64, 16.519], [0.219, 9.029, 12.826], [7.941, 9.541, 17.731], [2.151, 0.421, 19.165], [4.178, 1.458, 12.449], [9.62, 1.155, 17.386], [8.565, 3.325, 12.524], [2.27, 3.181, 13.108], [3.803, 6.546, 15.558], [9.656, 2.755, 16.447], [1.105, 6.309, 15.35], [2.224, 7.82, 17.103], [8.586, 2.931, 19.541], [2.344, 7.453, 15.467]]}, "structure_after_r2SCAN": {"cell_angstrom": [10.5, 10.5, 30.0], "elements": "O O O Si O Si O Si O O O Si Si O Si O Si O O Si O O O Si Si O O O Si Si O Si O Si O Si O Si O Si O O Si O Si O O O O Si O O O O O O O O O O Si O Si O Si O O O O O Si O Hf Hf O Hf O O O O O O Hf O Hf Hf O Hf O Hf O O O O O Hf Hf Hf O O Hf O Hf O O O O Hf Hf O O O Hf O O O Hf O O Hf O O O Hf O O O O O O Hf O Hf O O O Hf O O Hf O O Hf O O O Y O V Y Y O O O Y O O V O O O O O V O O O V", "tags": "111010011010001111101001000000111001010101100100101101010011110010001110222112122122121111221112111212121121212122121122212221212111212212121221111111111111111111111111", "positions_angstrom": [[2.501, 6.046, 10.181], [3.559, 2.059, 14.922], [4.658, 0.492, 10.096], [3.048, 6.274, 8.685], [5.564, 5.92, 10.146], [3.704, 4.766, 6.22], [3.866, 1.414, 7.73], [3.015, 1.862, 13.451], [8.867, 9.556, 14.61], [5.513, 8.206, 5.605], [6.456, 4.762, 12.245], [8.765, 9.824, 6.538], [5.03, 0.634, 8.547], [2.208, 0.648, 5.781], [1.511, 9.617, 13.663], [6.044, 10.125, 12.065], [5.642, 7.257, 9.221], [8.083, 8.516, 12.225], [8.494, 1.617, 10.044], [8.962, 6.721, 6.729], [3.897, 5.253, 12.186], [8.94, 5.704, 8.009], [10.147, 10.12, 5.693], [2.471, 4.528, 11.812], [7.987, 1.631, 8.524], [7.657, 6.452, 5.758], [0.04, 3.918, 9.166], [5.44, 9.821, 7.655], [5.764, 9.775, 6.048], [8.961, 4.293, 8.805], [1.923, 0.622, 13.283], [6.534, 8.613, 11.701], [1.437, 1.469, 9.16], [3.611, 1.467, 6.13], [2.461, 5.691, 5.617], [5.368, 5.828, 11.758], [8.666, 0.412, 7.727], [9.617, 1.01, 11.001], [1.766, 6.825, 7.864], [1.185, 10.329, 9.336], [6.324, 6.992, 7.802], [7.995, 4.303, 10.126], [5.376, 1.013, 11.476], [6.371, 1.542, 8.597], [6.106, 6.777, 6.197], [10.256, 10.296, 10.15], [8.414, 3.063, 7.875], [5.112, 5.533, 5.794], [2.534, 8.347, 13.418], [1.471, 6.856, 6.255], [6.425, 8.398, 10.078], [2.066, 9.325, 10.224], [4.819, 0.511, 5.453], [1.147, 5.381, 12.258], [8.879, 8.308, 7.134], [6.361, 2.3, 11.324], [3.632, 4.993, 7.84], [3.628, 3.132, 5.807], [1.277, 9.398, 15.23], [0.196, 2.236, 11.263], [9.088, 9.511, 13.057], [5.648, 7.361, 12.319], [1.202, 9.896, 6.2], [1.726, 8.403, 5.72], [7.36, 3.612, 11.509], [1.096, 9.805, 7.804], [4.09, 7.516, 8.883], [7.354, 10.024, 5.721], [6.089, 7.73, 16.939], [2.34, 3.554, 10.494], [1.018, 2.83, 9.936], [10.402, 6.494, 5.987], [3.949, 9.479, 23.978], [9.206, 9.474, 23.99], [5.096, 0.726, 24.412], [7.845, 7.624, 18.088], [3.495, 6.591, 19.022], [0.17, 2.474, 22.593], [0.6, 9.631, 18.684], [5.421, 5.978, 22.593], [5.092, 4.229, 24.407], [4.322, 9.51, 16.133], [3.945, 5.975, 23.977], [7.952, 2.474, 22.407], [4.637, 9.662, 20.515], [1.287, 0.726, 22.875], [3.597, 4.078, 20.079], [10.214, 5.777, 16.732], [5.939, 0.733, 20.862], [1.848, 4.158, 18.87], [0.172, 9.476, 22.595], [7.947, 5.978, 22.406], [2.832, 0.887, 17.66], [0.773, 4.034, 20.669], [5.772, 4.488, 16.816], [1.282, 7.725, 22.871], [4.573, 5.996, 17.207], [7.748, 1.17, 18.193], [5.402, 9.673, 18.699], [2.656, 0.731, 24.35], [10.121, 2.344, 20.408], [10.349, 7.72, 24.405], [1.75, 7.775, 18.988], [5.091, 7.726, 24.408], [8.561, 8.13, 19.827], [0.28, 3.767, 17.304], [7.91, 0.726, 24.368], [4.781, 5.875, 20.465], [3.946, 2.475, 23.98], [5.347, 7.782, 20.871], [2.695, 5.972, 22.388], [0.768, 0.622, 20.853], [1.283, 4.224, 22.873], [2.7, 9.487, 22.39], [7.885, 2.955, 16.874], [5.427, 9.479, 22.598], [7.134, 4.239, 18.437], [6.114, 4.235, 20.756], [2.652, 4.227, 24.346], [9.204, 2.472, 23.99], [0.167, 5.973, 22.59], [8.463, 5.618, 17.832], [7.906, 7.726, 24.363], [6.537, 4.226, 22.889], [10.349, 4.223, 24.407], [9.563, 7.673, 16.98], [2.699, 2.474, 22.389], [3.463, 1.081, 20.139], [2.653, 7.728, 24.34], [5.887, 2.459, 18.715], [9.881, 9.438, 20.484], [9.5, 4.527, 15.305], [9.201, 5.972, 23.989], [3.268, 4.324, 17.397], [7.906, 4.225, 24.363], [7.956, 9.484, 22.407], [4.905, 2.51, 20.477], [10.353, 0.723, 24.41], [0.843, 7.886, 20.751], [6.541, 0.727, 22.892], [6.183, 0.786, 16.716], [5.426, 2.476, 22.599], [6.536, 7.727, 22.89], [6.039, 5.996, 18.876], [2.914, 9.321, 19.54], [8.856, 0.588, 19.887], [4.602, 2.508, 16.659], [9.015, 0.49, 12.384], [5.673, 9.57, 16.981], [1.707, 7.591, 11.428], [10.381, 3.751, 13.368], [0.944, 5.935, 18.392], [1.162, 2.158, 19.006], [10.265, 2.126, 14.954], [9.949, 9.769, 16.444], [0.2, 9.063, 12.766], [7.894, 9.655, 17.573], [2.099, 0.526, 19.056], [4.198, 1.505, 12.433], [9.566, 1.281, 17.282], [8.563, 3.333, 12.502], [2.265, 3.271, 12.991], [3.784, 6.662, 15.425], [9.625, 2.867, 16.315], [1.09, 6.465, 15.235], [2.22, 7.973, 16.997], [8.533, 3.049, 19.371], [2.343, 7.592, 15.362]]}, "run_times": ["melt and quench of 2 cells with the learned potential PET-MAD, 64 runs (168 atoms): 2,280 to 5,525 s each on 4 vCPUs (AMD EPYC, Intel Xeon).", "r²SCAN relaxation, 128 runs (168 atoms): 89 to 735 s each on 16 vCPUs (AMD EPYC, Intel Xeon).", "HSE06 single point, 4 runs (168 atoms): 454 to 712 s each on 16 vCPUs (AMD EPYC)."]}